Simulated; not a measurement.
{"formula": "CaHfZn2", "space_group": "P4/mmm", "property": "electric field gradients and quadrupole couplings", "method": {"name": "r²SCAN", "program": "dft", "known_error": "In our tests on 74 crystals, 83 quadrupole couplings of various elements lay typically 10% from the measured ones, and within 25% four times in five, though small ones can be far off."}, "notes": ["The gradients are for atoms at rest. Vzz is the tensor's principal value of largest size. A coupling is the size of eQVzz/h, for the isotope's tabulated quadrupole moment Q (Stone, IAEA, INDC(NDS)-0833, 2021).", "Spin–orbit coupling is left out, which can move the gradients at and beside Hf. In our tests it moved some heavy elements' by next to nothing, and Bi's in Bi₂Se₃ by over half."], "caution": "Some of these results are doubtful; see the notes after them.", "structure": {"cell": {"a": 3.416, "c": 6.997}, "sites": [["Ca", "1a", 0, 0, 0], ["Hf", "1b", 0, 0, 0.5], ["Zn", "2h", 0.5, 0.5, 0.2896]], "relaxed_in": "r²SCAN", "starting_structure": "a calculated one from the Alexandria database"}, "values": {"sites": {"Ca": {"Vzz_1e21_V_per_m2": -2.42, "asymmetry": 0.0, "isotope": "43Ca", "quadrupole_coupling_size_MHz": 2.39, "highest_NQR_line_MHz": 0.512}, "Hf": {"Vzz_1e21_V_per_m2": 21.8, "asymmetry": 0.0, "isotope": "177Hf", "quadrupole_coupling_size_MHz": 1776, "highest_NQR_line_MHz": 381}, "Zn": {"Vzz_1e21_V_per_m2": 1.46, "asymmetry": 0.0, "Vzz_axis": "along c (towards a neighbouring Zn)", "isotope": "67Zn", "quadrupole_coupling_size_MHz": 4.3, "highest_NQR_line_MHz": 1.29}}}, "ground_state": {"method": "r²SCAN", "program": "dft", "energy_above_hull_meV_per_atom": 63, "magnetic_order": "none"}, "notes_on_the_results": {"notes": ["At Ca and Hf, a coarser mesh of k-points may change the gradient by up to a quarter, or by 0.04 × 10²¹ V/m² where it is small."]}, "run_times": {"this_property": ["r²SCAN single point with electric field gradients (4 atoms, 12,500 k-points): 21 s on 16 vCPUs (AMD EPYC).", "r²SCAN single point with electric field gradients (4 atoms, 4,624 k-points): 38 s on 4 vCPUs (Intel Xeon).", "Together these used 8.1 vCPU-minutes."]}}